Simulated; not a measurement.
{"formula": "CaPuBr6", "space_group": "R-3", "property": "relaxed structure and formation energy", "method": {"name": "r²SCAN+U (U = 1 eV on Pu)", "program": "dft", "known_error": "On 18 oxides and halides of Np and Pu in our tests, each left out of the fit of its elements' energies, it missed measured formation enthalpies by 0.04 eV per atom on average, but, partly against estimated enthalpies, it put some halides 0.05 to 0.27 too low."}, "notes": ["A learned potential took the relaxation's first steps, and DFT finished it. No distortion of lower symmetry was looked for, except any that an order of spins or orbitals brings, so the crystal may be unstable against one.", "The values with spin–orbit coupling rest on a further run, with no atom moved and the spins started along c. All the others leave it out.", "The hull is built from a list of measured and predicted phases of these elements, in the same method. Most of those were relaxed by a learned potential and then loosely by DFT, which in a few left the potential's cell as it was.", "The energies of the metals with a U, and of O₂, F₂ and Cl₂, each have a shift that is fitted to measured formation enthalpies.", "The density takes Pu's mass number as 244.", "The formation energy is relative to fcc Ca, Pu's fitted energy and solid Br₂.", "Our list of phases has no other structure of this formula, so none was compared.", "The moments on plutonium are the spins alone, without the orbital moment, which opposes the spin and is usually as large or larger. The real moments on plutonium, and their order, may be quite different, or they may vanish.", "Plutonium has no stable isotope, so this crystal is radioactive.", "The formation energy isn't corrected for spin–orbit coupling.", "In our tests on NpO₂ and PuO₂, the gap in r²SCAN+U was 0.9 to 1.4 eV too narrow (against the measured gaps in McCleskey et al., J. Appl. Phys. 113, 013515, 2013).", "r²SCAN+U can choose the wrong magnetic order, or give one to a crystal that really has none."], "caution": "Some of these results are doubtful; see the notes after them.", "structure": {"cell": {"a": 6.935, "c": 19.76}, "sites": [["Ca", "3a", 0, 0, 0], ["Pu", "3b", 0, 0, 0.5], ["Br", "18f", -0.008, 0.3185, 0.5827]], "relaxed_in": "r²SCAN+U (U = 1 eV on Pu)", "before_relaxation": {"source": "a calculated one from the Alexandria database", "space_group": "R-3", "cell": {"a": 7.109, "c": 19.589}, "sites": [["Ca", "3a", 0, 0, 0], ["Pu", "3b", 0, 0, 0.5], ["Br", "18f", 0.0007, 0.3187, 0.582]]}}, "values": {"formation_energy_eV_per_atom": -1.836, "energy_above_hull_meV_per_atom": 23, "band_gap_eV": 1.05, "gap_is_direct": false, "least_direct_gap_eV": 1.16, "density_g_per_cm3": 4.62, "volume_Å3_per_atom": 34.29, "magnetic_order": "ferromagnetic", "kind_of_order_is_decided_in_this_method": false, "net_moment_μB_per_formula_unit": 4.0, "band_gap_with_spin_orbit_eV": 1.14, "dimensions_of_bonding": 3, "is_polar": false, "nearest_neighbours_Å": {"Pu–Br": 2.77, "Ca–Br": 2.91}, "neighbours": {"Ca": "6 Br at 2.91 Å [CaBr₆ octahedron]", "Pu": "6 Br at 2.77 Å [PuBr₆ octahedron]", "Br": "1 Pu at 2.77 Å and 1 Ca at 2.91 Å"}, "lowest_mixture_of_other_formulas": [{"formula": "PuBr3", "space_group": "C2/m", "share_of_atoms": 0.5, "formation_energy_eV_per_atom": -1.983, "structure_is_from": "the Materials Project"}, {"formula": "CaBr2", "space_group": "R-3m", "share_of_atoms": 0.375, "formation_energy_eV_per_atom": -2.313, "structure_is_from": "Alexandria"}, {"formula": "Br2", "share_of_atoms": 0.125}], "energy_above_that_mixture_meV_per_atom": 23}, "notes_on_the_results": {"notes": ["The lowest orders that were compared lie within 1 meV per magnetic atom of each other, so in this method the crystal would order only below about 10 K, if at all, unless other pairs of spins couple more strongly.", "Through its 6 Br, Ca shares corners with 6 Pu. Through its 6 Br, Pu shares corners with 6 Ca.", "The CaBr₂ in the mixture lies 8 meV per atom below a measured form, which is in space group Pnnm (COD 4031227).", "The magnetic order is undecided, since the lowest states are too close to rank with confidence.", "The gap depends on the order: in r²SCAN+U and on the same k-points, another state, with opposed spins and no net moment, has a gap that is 0.10 eV wider.", "Occupations of the f shells' natural orbitals, out of 1 for each spin, with U = 1 eV on Pu: Pu, majority 0.99 × 4, 0.23 × 2, 0.11 and minority 0.11 × 2, 0.09, 0.03 × 3, 0.00. These 5f orbitals are found without spin–orbit coupling, which would mix them, so the real states are combinations of them.", "The electrons with a U may settle in several states, and this is the lowest that a search found in this cell.", "The band gap is indirect, from Γ to the zone-boundary point k = (0, 0, 1.5). Both edges of the gap belong to the majority spin. The least direct gap within one spin lies at Γ. Here k is in the reciprocal axes of the conventional cell."]}, "run_times": {"relaxation_and_ground_state": ["The learned potential PET-OMat, first guess at the structure, which DFT may not use (8 atoms): 11 s on 4 vCPUs (AMD EPYC).", "r²SCAN+U single point, 9 runs (spin-polarised): from 6 s (8 atoms, 25 k-points, light settings) to 36 s (8 atoms, 162 k-points) on 4 vCPUs (AMD EPYC), summing to 2.8 min.", "r²SCAN+U single point, 2 runs (spin-polarised): 14 s (8 atoms, 200 k-points) and 73 s (16 atoms, 100 k-points) on 16 vCPUs.", "r²SCAN+U search for the lowest filling of the orbitals, 2 runs (8 atoms, spin-polarised, light settings): 19 s (16 k-points) and 21 s (2×2×2 k-mesh) on 4 vCPUs.", "r²SCAN+U relaxation (8 atoms, 50 k-points, spin-polarised, 6 steps): 41 s on 16 vCPUs (Intel Xeon).", "r²SCAN+U single point with band energies, 2 runs (8 atoms, 200 k-points, spin-polarised): 17 s (bands at 41 k-points) and 24 s (bands at 7 k-points) on 16 vCPUs (Intel Xeon).", "r²SCAN+U single point with band energies (8 atoms, 25 k-points, bands at 13 k-points, spin-polarised): 27 s on 4 vCPUs (Intel Xeon).", "r²SCAN+U+SOC single point with band energies (8 atoms, 25 k-points, bands at 13 k-points): 47 s on 16 vCPUs (Intel Xeon).", "Together these used 74 vCPU-minutes."]}}